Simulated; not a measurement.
{"step": "SiHF3* → SiHF2* + F*", "face": "Ir(100)", "about": "Part of a network of reactions for the thermal atomic layer deposition of Ir on itself. The slab was cut from the crystal at rev-vdW-DF2's lattice (a = 3.859 Å), and is 7.7 Å thick, with its lowest 60% of atoms held. In rev-vdW-DF2 its surface energy is 22% above that of the lowest face that was tried, (111). In rev-vdW-DF2's tests of this slab with Cl, CO and an adatom, a finer k-mesh than the energies' moved an energy of adsorption by up to 0.009 eV (0.5%), a wider cell (where the site was the same) by 0.02 eV (0.9%), and more held layers by 0.06 eV (3.3%), where the percentages are of those energies' mean size. This face is as it was cut. A real clean Ir(100) takes on a denser, nearly hexagonal top layer, which many adsorbates undo, and which wasn't calculated.", "method": "Plane-wave PAW DFT in our DFT code. rev-vdW-DF2 made the structures and vibrations, from starts that learned potentials proposed, and r²SCAN+rVV10, optB88-vdW and RPBE are single points on those structures. optB88-vdW is close kin to rev-vdW-DF2, so their agreement shows little, and RPBE has no dispersion, so it binds large fragments too weakly. A star marks what is adsorbed. Each fragment is alone in its cell on a clean face, where a film that grows is crowded and rough. Energies are electronic, with no zero-point energy unless they say so. The slab is Ir80, with its lowest 48 atoms held, in a cell of 1.19 nm² by 25 Å, with a dipole correction. Its k-mesh is 2×2 shifted for structures and 3×3 shifted for energies, which are extrapolated from a Gaussian smearing of 0.2 eV. Each energy had a search for lower electronic states. rev-vdW-DF2's also tested for a magnet, and the other methods have spin only where it found one. Wavenumbers are with the slab held still, so by the reduced mass the stretch of a bond to one of its atoms is too low, by up to about half where that atom is much the lighter. Reactants and products are each at their lowest found, and apart, from runs that aren't among those timed here. For a metal complex that any cycle doses, a whole silane, H2, O2, O3 and N2O, that is only among the forms in which it lands from the gas. Free molecules and solids were relaxed in rev-vdW-DF2 too, in cells and meshes of their own, and each method has one cutoff for them and the slab. Atoms count as bonded within 1.22 times the sum of their covalent radii plus 0.1 Å, and hollows of different stacking aren't told apart.", "search": "The learned potential PET-MAD began 36 scans and 80 guesses with the bonds half made, and refined the lowest. Another learned potential climbed from 32 copies of the lowest tops. DFT tried 4 of the lowest paths, and a lower one may exist. Moves between sites and conformers are taken to be faster than the step. One calculator jumped between all these structures, which is the likely cause of any warning on its trajectory's energy.", "known_errors": ["Against 15 barriers of small molecules on Ru, Rh, Ir and NiAl, derived from measurements (three are those of functionals that match molecular beams, one of them RPBE), the mean absolute error was 0.41 eV (46% of the mean size) in rev-vdW-DF2, 0.50 (55%) in r²SCAN+rVV10, 0.35 (39%) in optB88-vdW and 0.16 (18%) in RPBE. On average rev-vdW-DF2 put the 7 from the gas 0.56 eV (77%) too low, the 5 splittings on the surface 0.29 eV (31%) too low and the 3 recombinations 0.28 eV (22%) too high. In rev-vdW-DF2, 29 differences between them of over 0.2 eV (0.87 on average) were 58% off, and 86% had the right sign. So rev-vdW-DF2 missed our pass mark (0.2 eV and 25%, with differences under 50% off and 85% right in sign). RPBE met it. Trends between faces are barely tested. No measured case had a halogen, a precursor or a large ligand, or was on Mo or a silicide.", "A random 162 steps were searched again on PET-MAD alone, about three times as hard and from another seed. In rev-vdW-DF2 its top was over 0.1 eV lower (about 14% of a typical barrier) in 24, and that much higher in 11. Only 10 of the lower ones were converged saddles that lead to the products, and those were at most 0.5 eV lower.", "As a test of the program alone, VASP made r²SCAN+rVV10 single points on the same structures for 1099 steps of smaller fragments without spin. Its barriers differed from our DFT code's by a mean 0.004 eV (0.6% of their mean size), and by at most 0.03."], "outcome": "On the lowest proposed path DFT couldn't converge this step's saddle, so the barrier is only an estimate, which may be too high or too low. The top is no stationary point: DFT relaxed it with its reacting coordinates held where PET-MAD's path was highest, and with springs on any other bond within the adsorbate that was about to part. Its distances from the slab were held too, as a first relaxation slid away from that point or was otherwise unsound. ", "in_rev-vdW-DF2": {"apart": {"F*": "F to 2 Ir", "SiHF2*": "Si to 1 Ir"}, "at_the_top": {"bonds_to_the_slab_Å": "none, and the nearest contact is 2.26 Å", "own_bonds_Å": {"F1–Si2": 1.58, "Si2–H3": 1.5, "Si2–F4": 1.59, "Si2–F5": 1.61}, "bader_charge_e": -0.05, "bader_charges_e": {"F1": -0.83, "Si2": 3.11, "H3": -0.62, "F4": -0.86, "F5": -0.85}, "work_function_eV": {"clean": 5.81, "with_it": 5.75}, "largest_move_of_a_slab_atom_Å": 0.03}}, "notes": ["SiHF3* has no energy, as it relaxed to SiF3* + H*.", "Past the top further bonds part, to give SiF2* + F* + H*, so the path doesn't end at the equation's products, and any backward rate follows only from detailed balance."], "doubts": ["Some of these results are doubtful; see the notes after them."], "notes_on_the_results": {"doubts": ["On PET-MAD the molecule broke as it landed in 34 of 112 tries, so it probably also has a faster way to split than this one."]}, "run_times": ["a search for a fragment's poses with the learned potential PET-MAD (85 atoms): 478 s on 16 vCPUs (AMD EPYC).", "a search for a step's saddles with the learned potential PET-MAD (85 atoms): 3,791 s on 16 vCPUs (AMD EPYC).", "rev-vdW-DF2 search for a saddle and its ends in our DFT code, with the learned potential PET-MAD choosing the steps (85 atoms): 5,604 s on 16 vCPUs (AMD EPYC).", "rev-vdW-DF2 relaxation of a slab in our DFT code (80 atoms): 58 s on 16 vCPUs (Intel Xeon).", "rev-vdW-DF2 single point on a slab in our DFT code, with a search for lower electronic states, 3 runs (80 to 85 atoms): 29 to 790 s each on 16 vCPUs (AMD EPYC, Intel Xeon).", "r²SCAN+rVV10 single point on a slab in our DFT code, with a search for lower electronic states, 2 runs (80 to 85 atoms): 193 to 272 s each on 16 vCPUs (AMD EPYC).", "optB88-vdW single point on a slab in our DFT code, with a search for lower electronic states, 2 runs (80 to 85 atoms): 49 to 83 s each on 16 vCPUs (AMD EPYC).", "RPBE single point on a slab in our DFT code, with a search for lower electronic states, 2 runs (80 to 85 atoms): 56 to 72 s each on 16 vCPUs (AMD EPYC, Intel Xeon).", "searches for saddles and their ends with a learned potential, and not DFT (85 atoms): 20 s on one shared H100.", "rev-vdW-DF2 relaxation of a held top in our DFT code, with the learned potential PET-MAD choosing the steps (85 atoms): 90 s on 16 vCPUs (AMD EPYC).", "rev-vdW-DF2 force constants of an adsorbate by finite differences in our DFT code (85 atoms): 812 s on 16 vCPUs (Intel Xeon)."]}